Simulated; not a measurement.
{"formula": "CaLaAg4", "space_group": "F-43m", "property": "plasma frequency and Fermi velocity", "method": {"name": "r²SCAN", "program": "The DFT code and BoltzTraP2 26.3.1", "known_error": "In our tests on 28 metals, its plasma frequencies missed the measured ones by 13% in the median and were mostly too high, most of all in the magnets Fe and FeSn, at 1.7 and 2.6 times the measured."}, "notes": ["BoltzTraP2 interpolated the bands from 897 irreducible k-points. The sums over the Fermi surface are at 300 K, without spin–orbit coupling. The plasma frequency is Drude's, unscreened. All electrons are taken to have one mean free path λ, which isn't calculated. Correlations that make electrons heavier are left out."], "values": {"plasma_frequency_eV": 3.87, "rms_fermi_velocity_1e5_m_per_s": 4.67, "resistivity_times_mean_free_path_1e-16_ohm_m2": 15.8}, "structure": {"cell": {"a": 8.171}, "sites": [["Ca", "4a", 0, 0, 0], ["La", "4c", 0.25, 0.25, 0.25], ["Ag", "16e", 0.6261, 0.6261, 0.6261]], "relaxed_in": "r²SCAN", "starting_structure": "a calculated one from the Alexandria database"}, "ground_state": {"method": "r²SCAN", "program": "dft", "energy_above_hull_meV_per_atom": 76, "magnetic_order": "none"}, "notes_on_the_results": {"notes": ["On their own k-mesh, these sums have 0.60 states per eV and atom at the Fermi level.", "The remaining notes are on the crystal's structure and ground state.", "The crystal lies 76 meV per atom above another structure of this formula, one from OQMD in space group Imm2."]}, "run_times": {"this_property": ["r²SCAN single point with band energies, 3 runs (6 atoms, 7×7×7 k-mesh): from 13 s (bands at 29 k-points) to 40 s (bands at 145 k-points) on 4 vCPUs (Intel Xeon), summing to 74 s.", "r²SCAN single point with band energies, 6 runs (6 atoms, 7×7×7 k-mesh): from 9 s (bands at 364 k-points) to 22 s (bands at 897 k-points) on 16 vCPUs (Intel Xeon), summing to 1.8 min.", "BoltzTraP2, band interpolation and Boltzmann transport, 5 runs (6 atoms, 5 bands): from 4 s (29 irreducible k-points) to 11 s (897 irreducible k-points) on 4 vCPUs (AMD EPYC), summing to 28 s.", "Together these used 36 vCPU-minutes."]}}